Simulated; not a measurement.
{"formula": "GeSb4Se7", "space_group": "P-3m1", "property": "infrared spectrum", "method": {"name": "r²SCAN+rVV10, from the harmonic vibrations at Γ and the Born charges, with the response to a field in r²SCAN", "program": "dft", "known_error": "In our tests of r²SCAN on 200 measured infrared and Raman lines of 41 crystals, half of the frequencies were within 1.6% and nine in ten within 7%, soft ones worst, but no intensity was compared with a measurement."}, "notes": ["By symmetry, the optical modes are 5A1g + 5Eg, seen in Raman spectra alone; and 6A2u + 6Eu, seen in infrared spectra alone.", "The lines are at their harmonic, transverse frequencies, and a negative one is imaginary. Stability away from Γ wasn't calculated. Only some are described one by one, mostly the strongest. Intensities are areas, averaged over directions and for a mole of the formula as it's written. A relative one has the largest as 100, and is null where symmetry forbids the line. Brackets give the direction of the field that is absorbed. Only the main shares of the kinetic energy are given. A line with no motion named may still stretch bonds.", "The remaining notes are on the crystal's structure and ground state.", "The ground state's two gaps alone don't show whether spin–orbit coupling has inverted the bands."], "caution": "Some of these results are doubtful; see the notes after them.", "structure": {"cell": {"a": 4.018, "c": 22.581}, "sites": [["Ge", "1a", 0, 0, 0], ["Sb", "2d", "1/3", "2/3", 0.1544], ["Sb", "2d", "1/3", "2/3", 0.4166], ["Se", "1b", 0, 0, 0.5], ["Se", "2c", 0, 0, 0.2227], ["Se", "2d", "1/3", "2/3", 0.652], ["Se", "2d", "1/3", "2/3", 0.9298]], "relaxed_in": "r²SCAN+rVV10", "starting_structure": "a calculated one from the Alexandria database"}, "values": {"infrared_active_lines": 12, "strongest_line_cm-1": null}, "ground_state": {"method": "r²SCAN+rVV10", "program": "dft", "energy_above_hull_meV_per_atom": 25, "magnetic_order": "none"}, "notes_on_the_results": {"notes": ["In r²SCAN+rVV10 the least direct gap is only 0.23 eV, which is too small for us to rely on the response to a field. The response to a field didn't converge with the k-points. The DFT code puts the error of ε∞ at 4.8. So the spectrum's numbers are only as calculated, and none but the number of lines counts as a value.", "Of the other modes, the infrared spectrum allows those at 28, 114, 135, 138, 198 and 205 cm⁻¹, and forbids those at 36, 50, 59, 84, 112, 132, 138, 156 and 208 cm⁻¹.", "The Born charges, as means over directions and each element's atoms, are 5.39 for Ge, 6.03 for Sb and −4.22 for Se.", "The lowest frequency is too near zero to tell whether the crystal would distort, since for such a vibration a real one under 20 cm⁻¹ can't be told from an imaginary one.", "Spin–orbit coupling may invert the bands, and these values, which leave it out, could then be far off.", "The remaining notes are on the crystal's structure and ground state.", "In r²SCAN+rVV10, a gap as narrow as this crystal's is often half the real one, or less."]}, "run_times": {"this_property": ["r²SCAN+rVV10 finite-difference Γ-point phonons with their ground state, 2 runs (12 atoms): 6.9 min (162 k-points) and 8.0 min (576 k-points) on 16 vCPUs (AMD EPYC).", "r²SCAN DFPT permittivity and Born charges with their ground state, 2 runs (12 atoms): 6.8 min (162 k-points, 200-point k-mesh for the field's response in a reduced basis) and 15 min (576 k-points, 1,152-point k-mesh for the field's response in a reduced basis) on 16 vCPUs (AMD EPYC).", "Together these used 9.8 vCPU-hours."]}}